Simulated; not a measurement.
{"formula": "CdGa2TeSe3", "space_group": "P1", "property": "electric field gradients and quadrupole couplings", "method": {"name": "r²SCAN+rVV10", "program": "dft", "known_error": "In our tests on 74 crystals, 83 quadrupole couplings of various elements lay typically 10% from the measured ones, and within 25% four times in five, though small ones can be far off."}, "notes": ["The gradients are for atoms at rest. Vzz is the tensor's principal value of largest size. A coupling is the size of eQVzz/h, for the isotope's tabulated quadrupole moment Q (Stone, IAEA, INDC(NDS)-0833, 2021). A site's number counts its element's sites in the structure's order.", "Spin–orbit coupling is left out, which can move the gradients at and beside Te. In our tests it moved some heavy elements' by next to nothing, and Bi's in Bi₂Se₃ by over half.", "The remaining notes are on the crystal's structure and ground state.", "The gap in r²SCAN+rVV10 is typically 20 to 30% too narrow, by our tests.", "With spin–orbit coupling a gap in r²SCAN+rVV10 is usually too narrow, so it needn't be nearer the real one than the gap without."], "caution": "Some of these results are doubtful; see the notes after them.", "values": {"sites": {"Cd": {"Vzz_1e21_V_per_m2": 2.23, "asymmetry": 0.97}, "Ga1": {"Vzz_1e21_V_per_m2": -0.86, "asymmetry": 0.79, "Vzz_axis": "at 47° to its shortest bond (to Se)", "isotope": "69Ga", "quadrupole_coupling_size_MHz": 3.57, "highest_NQR_line_MHz": 1.96}, "Ga2": {"Vzz_1e21_V_per_m2": 1.32, "asymmetry": 0.29, "Vzz_axis": "at 65° to its shortest bond (to Se)", "isotope": "69Ga", "quadrupole_coupling_size_MHz": 5.45, "highest_NQR_line_MHz": 2.76}, "Te": {"Vzz_1e21_V_per_m2": -26.2, "asymmetry": 0.7}, "Se1": {"Vzz_1e21_V_per_m2": -18.1, "asymmetry": 0.68}, "Se2": {"Vzz_1e21_V_per_m2": -18.7, "asymmetry": 0.65}, "Se3": {"Vzz_1e21_V_per_m2": -17.2, "asymmetry": 0.77}}}, "structure": {"cell": {"a": 5.832, "b": 5.925, "c": 6.81, "alpha": 114.19, "beta": 114.53, "gamma": 91.21}, "sites": [["Cd", "1a", 0, 0, 0], ["Ga", "1a", 0.5186, 0.4868, 1.0027], ["Ga", "1a", 0.7751, 0.2605, 0.514], ["Te", "1a", 0.4035, 0.8564, 0.2939], ["Se", "1a", 0.1476, 0.1279, 0.7324], ["Se", "1a", 0.6076, 0.593, 0.7304], ["Se", "1a", 0.8932, 0.4056, 0.2765]], "relaxed_in": "r²SCAN+rVV10", "starting_structure": "a calculated one from the Open Quantum Materials Database"}, "ground_state": {"method": "r²SCAN+rVV10", "program": "dft", "energy_above_hull_meV_per_atom": 10, "magnetic_order": "none"}, "notes_on_the_results": {"notes": ["By Löwdin's projections, Ga1's p orbital along the axis of Vzz holds 0.60 electrons, and the two across it 0.60 each on average; Ga2's p orbital along the axis of Vzz holds 0.61 electrons, and the two across it 0.60 each on average. These counts move charge from anions to cations, so they compare only between sites with like neighbours, and to about 0.03 electron. In our tests an imbalance of under 0.2 electron followed the gradient poorly.", "Where the asymmetry is near 1, Vzz's sign and axis say little."]}, "run_times": {"this_property": ["r²SCAN+rVV10 single point with electric field gradients (7 atoms, 252 k-points): 33 s on 16 vCPUs (Intel Xeon).", "r²SCAN+rVV10 single point (7 atoms, 252 k-points): 13 s on 16 vCPUs (AMD EPYC).", "Together these used 12 vCPU-minutes."]}}